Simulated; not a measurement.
{"formula": "C16H10ClCuN5O", "space_group": "P-1", "property": "electric field gradients and quadrupole couplings", "method": {"name": "r²SCAN+rVV10", "program": "dft", "known_error": "In our tests on 74 crystals, none a known magnet or with a U, 83 quadrupole couplings lay typically 10% from the measured ones, but small ones can be far off, and in four salts with nearly degenerate d orbitals Fe's Mössbauer splittings were mostly 1.6 to 3 times too large."}, "notes": ["The gradients are for atoms at rest. Vzz is the tensor's principal value of largest size. A coupling is the size of eQVzz/h, for the isotope's tabulated quadrupole moment Q (Stone, IAEA, INDC(NDS)-0833, 2021). A site's number counts its element's sites in the structure's order.", "The gradients are those of the magnetic state, whose order, uneven filling of the orbitals or slight distortion can give a site a gradient or an asymmetry that the structure's symmetry forbids. Where it makes a site's atoms differ, the largest is given. An NQR line leaves out the hyperfine field of that order, which would split it.", "Our tests had no ²H, and no ¹⁴N in a molecule. Where water or a CH₃, NH₃ or NH₄ group turns, a measured coupling is an average, and can be far smaller.", "The remaining notes are on the crystal's structure and ground state.", "r²SCAN makes azides too stable beside N₂. So an azide can seem stable though the real one would release energy by giving off N₂.", "Without a U, the gap in r²SCAN+rVV10 of a compound with moments on an open d shell can be several times too narrow.", "r²SCAN+rVV10 can choose the wrong magnetic order, or give one to a crystal that really has none."], "caution": "Some of these results are doubtful; see the notes after them.", "values": {"sites": {"Cu": {"Vzz_1e21_V_per_m2": 2.42, "asymmetry": 0.99, "isotope": "63Cu", "quadrupole_coupling_size_MHz": 12.9, "highest_NQR_line_MHz": 7.41}, "C1": {"Vzz_1e21_V_per_m2": 3.48, "asymmetry": 0.73}, "C2": {"Vzz_1e21_V_per_m2": 2.21, "asymmetry": 0.24}, "C3": {"Vzz_1e21_V_per_m2": 2.88, "asymmetry": 0.2}, "C4": {"Vzz_1e21_V_per_m2": -2.91, "asymmetry": 0.97}, "C5": {"Vzz_1e21_V_per_m2": 3.79, "asymmetry": 0.18}, "C6": {"Vzz_1e21_V_per_m2": 3.0, "asymmetry": 0.3}, "C7": {"Vzz_1e21_V_per_m2": -2.33, "asymmetry": 0.69}, "C8": {"Vzz_1e21_V_per_m2": 2.74, "asymmetry": 0.22}, "C9": {"Vzz_1e21_V_per_m2": 1.28, "asymmetry": 0.38}, "C10": {"Vzz_1e21_V_per_m2": -2.46, "asymmetry": 0.18}, "C11": {"Vzz_1e21_V_per_m2": 2.92, "asymmetry": 0.28}, "C12": {"Vzz_1e21_V_per_m2": 3.74, "asymmetry": 0.42}, "C13": {"Vzz_1e21_V_per_m2": 3.63, "asymmetry": 0.7}, "C14": {"Vzz_1e21_V_per_m2": 2.6, "asymmetry": 0.11}, "C15": {"Vzz_1e21_V_per_m2": 2.94, "asymmetry": 0.15}, "C16": {"Vzz_1e21_V_per_m2": 3.32, "asymmetry": 0.2}, "O": {"Vzz_1e21_V_per_m2": 12.0, "asymmetry": 0.58, "isotope": "17O", "quadrupole_coupling_size_MHz": 7.4, "highest_NQR_line_MHz": 2.1}, "N1": {"Vzz_1e21_V_per_m2": -1.07, "asymmetry": 0.42, "isotope": "14N", "quadrupole_coupling_size_MHz": 0.531, "highest_NQR_line_MHz": 0.454}, "N2": {"Vzz_1e21_V_per_m2": 5.81, "asymmetry": 0.35, "isotope": "14N", "quadrupole_coupling_size_MHz": 2.87, "highest_NQR_line_MHz": 2.4}, "N3": {"Vzz_1e21_V_per_m2": -2.7, "asymmetry": 0.37, "isotope": "14N", "quadrupole_coupling_size_MHz": 1.34, "highest_NQR_line_MHz": 1.13}, "N4": {"Vzz_1e21_V_per_m2": -5.52, "asymmetry": 0.01, "isotope": "14N", "quadrupole_coupling_size_MHz": 2.73, "highest_NQR_line_MHz": 2.06}, "N5": {"Vzz_1e21_V_per_m2": -4.69, "asymmetry": 0.64, "isotope": "14N", "quadrupole_coupling_size_MHz": 2.32, "highest_NQR_line_MHz": 2.11}, "H1": {"Vzz_1e21_V_per_m2": 2.85, "asymmetry": 0.05, "isotope": "2H", "quadrupole_coupling_size_MHz": 0.197, "highest_NQR_line_MHz": 0.15}, "H2": {"Vzz_1e21_V_per_m2": 2.75, "asymmetry": 0.06, "isotope": "2H", "quadrupole_coupling_size_MHz": 0.19, "highest_NQR_line_MHz": 0.145}, "H3": {"Vzz_1e21_V_per_m2": 2.91, "asymmetry": 0.07, "isotope": "2H", "quadrupole_coupling_size_MHz": 0.201, "highest_NQR_line_MHz": 0.154}, "H4": {"Vzz_1e21_V_per_m2": 2.89, "asymmetry": 0.05, "isotope": "2H", "quadrupole_coupling_size_MHz": 0.199, "highest_NQR_line_MHz": 0.152}, "H5": {"Vzz_1e21_V_per_m2": 2.82, "asymmetry": 0.05, "isotope": "2H", "quadrupole_coupling_size_MHz": 0.195, "highest_NQR_line_MHz": 0.149}, "H6": {"Vzz_1e21_V_per_m2": 2.83, "asymmetry": 0.06, "isotope": "2H", "quadrupole_coupling_size_MHz": 0.196, "highest_NQR_line_MHz": 0.15}, "H7": {"Vzz_1e21_V_per_m2": 2.8, "asymmetry": 0.09, "isotope": "2H", "quadrupole_coupling_size_MHz": 0.193, "highest_NQR_line_MHz": 0.149}, "H8": {"Vzz_1e21_V_per_m2": 2.78, "asymmetry": 0.06, "isotope": "2H", "quadrupole_coupling_size_MHz": 0.192, "highest_NQR_line_MHz": 0.147}, "H9": {"Vzz_1e21_V_per_m2": 2.63, "asymmetry": 0.1, "isotope": "2H", "quadrupole_coupling_size_MHz": 0.182, "highest_NQR_line_MHz": 0.141}, "H10": {"Vzz_1e21_V_per_m2": 2.84, "asymmetry": 0.07, "isotope": "2H", "quadrupole_coupling_size_MHz": 0.196, "highest_NQR_line_MHz": 0.151}, "Cl": {"Vzz_1e21_V_per_m2": 34.2, "asymmetry": 0.1, "isotope": "35Cl", "quadrupole_coupling_size_MHz": 67.6, "highest_NQR_line_MHz": 33.9}}}, "structure": {"cell": {"a": 7.682, "b": 9.269, "c": 11.693, "alpha": 97.72, "beta": 109.5, "gamma": 111.88}, "sites": [["Cu", "2i", 0.1916, 0.032, 0.2138], ["C", "2i", 0.1964, 0.202, 0.4506], ["C", "2i", 0.1948, 0.7505, 0.907], ["C", "2i", 0.2019, 0.3336, 0.5293], ["C", "2i", 0.2097, 0.8872, 0.9877], ["C", "2i", 0.2374, 0.4754, 0.4966], ["C", "2i", 0.2386, 0.7598, 0.8027], ["C", "2i", 0.2674, 0.3507, 0.3137], ["C", "2i", 0.27, 0.4876, 0.3858], ["C", "2i", 0.2737, 0.0375, 0.9568], ["C", "2i", 0.2948, 0.3515, 0.1998], ["C", "2i", 0.2977, 0.6248, 0.3412], ["C", "2i", 0.3046, 0.1861, 0.032], ["C", "2i", 0.2981, 0.9074, 0.7731], ["C", "2i", 0.3156, 0.0435, 0.8481], ["C", "2i", 0.3195, 0.4877, 0.1581], ["C", "2i", 0.3191, 0.6226, 0.2288], ["O", "2i", 0.1653, 0.8687, 0.0839], ["N", "2i", 0.0542, 0.2631, 0.7725], ["N", "2i", 0.0771, 0.8694, 0.2932], ["N", "2i", 0.1845, 0.3931, 0.8311], ["N", "2i", 0.228, 0.2106, 0.3469], ["N", "2i", 0.2764, 0.2039, 0.1358], ["H", "2i", 0.1475, 0.636, 0.929], ["H", "2i", 0.1632, 0.0862, 0.4706], ["H", "2i", 0.1779, 0.3212, 0.6141], ["H", "2i", 0.2275, 0.6523, 0.7449], ["H", "2i", 0.2399, 0.579, 0.5539], ["H", "2i", 0.2954, 0.7294, 0.3935], ["H", "2i", 0.3303, 0.4891, 0.0682], ["H", "2i", 0.3283, 0.7251, 0.1918], ["H", "2i", 0.3553, 0.2915, -0.002], ["H", "2i", 0.3623, 0.1577, 0.8255], ["Cl", "2i", 0.3536, 0.9181, 0.6405]], "relaxed_in": "r²SCAN+rVV10", "starting_structure": "a measured one from the Crystallography Open Database"}, "ground_state": {"method": "r²SCAN+rVV10", "program": "dft", "energy_above_hull_meV_per_atom": 311, "magnetic_order": "antiferromagnetic"}, "notes_on_the_results": {"notes": ["By Löwdin's projections, Cu's d orbitals hold 9.34 electrons, and dxy + dx²−y² − (dxz + dyz)/2 − dz² is +0.27, with z along the axis of Vzz. These counts move charge from anions to cations, so they compare only between sites with like neighbours, and to about 0.03 electron. A positive imbalance makes Vzz more positive, but uneven p orbitals, which aren't counted, often outweigh it.", "Where the asymmetry is near 1, Vzz's sign and axis say little.", "The remaining notes are on the crystal's structure and ground state.", "Its volume ends 6% smaller than in the measured structure from which it began. The calculation leaves out thermal and zero-point expansion."]}, "run_times": {"this_property": ["r²SCAN+rVV10 single point with electric field gradients (68 atoms, 60 k-points, spin-polarised): 5.3 min on 16 vCPUs (Intel Xeon).", "r²SCAN+rVV10 single point (68 atoms, 60 k-points, spin-polarised): 5.2 min on 16 vCPUs (Intel Xeon).", "Together these used 2.8 vCPU-hours."]}}